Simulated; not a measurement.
{"formula": "Ca2(SO3)(SO4)", "space_group": "P-1", "property": "spin–orbit splittings at the band edges", "method": {"name": "r²SCAN with spin–orbit coupling", "program": "dft", "known_error": "In our tests on 11 semiconductors with no atom heavier than tellurium, r²SCAN's split-off energies were typically 5% under the measured ones (in Carrier and Wei, arXiv:cond-mat/0403409), while its gaps are usually too narrow, and its spin splittings have had only one test against measurement (Sakano et al., arXiv:1205.3005)."}, "notes": ["The bands, and so the gap, were made self-consistent with spin–orbit coupling, with no atom moved.", "The crystal has an inversion, which with time reversal keeps every level twofold, so no band's spins are split.", "Coordinates of k are in the reciprocal axes of the conventional cell.", "The remaining notes are on the crystal's structure and ground state.", "The gap in r²SCAN is typically 20 to 30% too narrow, by our tests."], "values": {"r²SCAN_gap_without_the_coupling_eV": 5.21, "r²SCAN_gap_with_the_coupling_eV": 5.21, "valence_top_at": "zone-boundary point k = (0.5, 0, 0)", "conduction_bottom_at": "near k = (0.37, −0.33, 0.29)", "valence_spin_splitting_meV": 0, "valence_spin_splitting_coefficient_α_eV_Å": 0, "conduction_spin_splitting_meV": 0, "conduction_spin_splitting_coefficient_α_eV_Å": 0}, "structure": {"cell": {"a": 5.209, "b": 6.384, "c": 9.373, "alpha": 106.23, "beta": 96.15, "gamma": 102.79}, "sites": [["Ca", "2i", 0.16, 0.283, 0.4859], ["Ca", "2i", 0.1777, 0.2733, 0.9515], ["S", "2i", 0.3313, 0.773, 0.8159], ["S", "2i", 0.3492, 0.7367, 0.3063], ["O", "2i", 0.1266, 0.8808, 0.897], ["O", "2i", 0.1614, 0.6211, 0.6618], ["O", "2i", 0.181, 0.6123, 0.1568], ["O", "2i", 0.2103, 0.9045, 0.3854], ["O", "2i", 0.3786, 0.5841, 0.3972], ["O", "2i", 0.3948, 0.6117, 0.8994], ["O", "2i", 0.3761, 0.1563, 0.7067]], "relaxed_in": "r²SCAN", "starting_structure": "a calculated one from the Alexandria database"}, "ground_state": {"method": "r²SCAN", "program": "dft", "energy_above_hull_meV_per_atom": 96, "magnetic_order": "none"}, "notes_on_the_results": {"notes": ["Without the coupling, neither edge is a threefold level that lies clear of the other bands, so no split-off energy is given."]}, "run_times": {"this_property": ["r²SCAN+SOC single point with band energies (22 atoms, 40 k-points, with a search for the band edges over many further k-points): 25 s on 16 vCPUs (AMD EPYC)."]}}